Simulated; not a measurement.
{"formula": "Ca3Cu2O4Br2", "space_group": "I4/mmm", "property": "electric field gradients and quadrupole couplings", "method": {"name": "r²SCAN+U+rVV10 (U = 3 eV on Cu)", "program": "dft", "known_error": "In our tests on 74 crystals, none a known magnet or with a U, 83 quadrupole couplings lay typically 10% from the measured ones, but small ones can be far off, and in four salts with nearly degenerate d orbitals Fe's Mössbauer splittings were mostly 1.6 to 3 times too large."}, "notes": ["The gradients are for atoms at rest. Vzz is the tensor's principal value of largest size. A coupling is the size of eQVzz/h, for the isotope's tabulated quadrupole moment Q (Stone, IAEA, INDC(NDS)-0833, 2021). A site's number counts its element's sites in the structure's order.", "The gradients are those of the magnetic state, whose order, uneven filling of the orbitals or slight distortion can give a site a gradient or an asymmetry that the structure's symmetry forbids. Where it makes a site's atoms differ, the largest is given. An NQR line leaves out the hyperfine field of that order, which would split it.", "The remaining notes are on the crystal's structure and ground state.", "In our tests on ten oxides and oxychlorides of divalent Cu, the gap in r²SCAN with a U missed measured ones by 0.4 eV on average, and was from 1.0 too narrow to 0.4 too wide.", "r²SCAN+U+rVV10 can choose the wrong magnetic order, or give one to a crystal that really has none."], "caution": "The crystal's structure or ground state is in some doubt; see the notes after the results.", "values": {"sites": {"Ca1": {"Vzz_1e21_V_per_m2": -0.75, "asymmetry": 0.0, "isotope": "43Ca", "quadrupole_coupling_size_MHz": 0.736, "highest_NQR_line_MHz": 0.158}, "Ca2": {"Vzz_1e21_V_per_m2": 0.75, "asymmetry": 0.0, "isotope": "43Ca", "quadrupole_coupling_size_MHz": 0.738, "highest_NQR_line_MHz": 0.158}, "Cu": {"Vzz_1e21_V_per_m2": -5.76, "asymmetry": 0.0, "Vzz_axis": "along c", "isotope": "63Cu", "quadrupole_coupling_size_MHz": 30.7, "highest_NQR_line_MHz": 15.3}, "O": {"Vzz_1e21_V_per_m2": 9.99, "asymmetry": 0.31, "isotope": "17O", "quadrupole_coupling_size_MHz": 6.19, "highest_NQR_line_MHz": 1.82}, "Br": {"Vzz_1e21_V_per_m2": -0.98, "asymmetry": 0.0, "isotope": "79Br", "quadrupole_coupling_size_MHz": 7.29, "highest_NQR_line_MHz": 3.64}}}, "structure": {"cell": {"a": 3.849, "c": 23.355}, "sites": [["Ca", "2a", 0, 0, 0], ["Ca", "4e", 0, 0, 0.1326], ["Cu", "4e", 0, 0, 0.4338], ["O", "8g", 0, 0.5, 0.0676], ["Br", "4e", 0, 0, 0.3077]], "relaxed_in": "r²SCAN+U+rVV10 (U = 3 eV on Cu)", "starting_structure": "a calculated one from the Materials Project"}, "ground_state": {"method": "r²SCAN+U+rVV10", "program": "dft", "energy_above_hull_meV_per_atom": 0, "magnetic_order": "antiferromagnetic"}, "notes_on_the_results": {"notes": ["By Löwdin's projections, Cu's d orbitals hold 9.33 electrons, and dxy + dx²−y² − (dxz + dyz)/2 − dz² is −0.53, with z along the axis of Vzz. These counts move charge from anions to cations, so they compare only between sites with like neighbours, and to about 0.03 electron. A positive imbalance makes Vzz more positive, but uneven p orbitals, which aren't counted, often outweigh it.", "The remaining notes are on the crystal's structure and ground state.", "The electrons with a U may settle in several states, and this is the lowest that a search found in this cell."]}, "run_times": {"this_property": ["r²SCAN+U+rVV10 single point with electric field gradients (22 atoms, 128 k-points, spin-polarised): 39 s on 16 vCPUs (AMD EPYC).", "r²SCAN+U+rVV10 single point (22 atoms, 128 k-points, spin-polarised): 53 s on 16 vCPUs (AMD EPYC).", "Together these used 25 vCPU-minutes."]}}